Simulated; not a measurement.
{"formula": "KNaCuCl3", "space_group": "Cmcm", "property": "refractive index and optical absorption", "method": {"name": "r²SCAN by independent particles, moved to HSE06's gap, without excitons, local fields, phonons or spin–orbit coupling", "program": "dft", "known_error": "In our tests on 54 crystals with direct gaps over 1.2 eV, it missed the refractive index measured below the gap by 3% on average, while Abbe numbers were about a quarter too high, and absorption near the edge was often only half the measured."}, "notes": ["The onsets rest on HSE06's gap, which is too narrow in such halides, and leave out excitons, which lower a real edge and so take back part of that error. In our tests on five, that gap lay from 1.5 eV under the measured edge of absorption to 0.3 above it.", "The remaining notes are on the crystal's structure and ground state.", "r²SCAN binds monovalent Cu in halides too weakly against divalent Cu and the metal, by 0.3 to 0.5 eV for each Cu atom in our tests against measurement. So it makes the real CuCl, CuBr and CuI unstable, and halides with less Cu too stable.", "r²SCAN puts Cu's and Ag's filled d levels too high, so such a compound's gap is typically 1 to 2 eV too narrow, and can close."], "structure": {"cell": {"a": 4, "b": 13.457, "c": 10.5}, "sites": [["K", "4c", 0, 0.2548, 0.25], ["Na", "4a", 0, 0, 0], ["Cu", "4c", 0, 0.5364, 0.25], ["Cl", "4c", 0, 0.9383, 0.25], ["Cl", "8f", 0, 0.367, 0.5697]], "relaxed_in": "r²SCAN", "starting_structure": "a calculated one from the Alexandria database"}, "values": {"refractive_index_at_long_wavelengths": 1.67, "electronic_permittivity": 2.78, "refractive_index_at_589_nm": 1.69, "refractive_index_at_589_nm_by_polarisation": {"along a": 1.7, "along b": 1.68, "along c": 1.69}, "birefringence_at_long_wavelengths": 0.019, "birefringence_at_589_nm": 0.024, "abbe_number": 40, "onset_of_direct_absorption_at_1_per_μm_eV": 4.23, "onset_above_band_gap_eV": 0.09, "onset_of_direct_absorption_at_10_per_μm_eV": 5.3, "direct_absorption_at_589_nm_per_μm": 0, "efficiency_of_an_ideal_solar_cell_0.5_μm_thick_by_direct_absorption_percent": 0.0}, "ground_state": {"method": "r²SCAN", "program": "dft", "energy_above_hull_meV_per_atom": 17, "magnetic_order": "none"}, "notes_on_the_results": {"notes": ["Every transition is moved up by 1.38 eV, which makes the least direct gap 4.14 eV, as in HSE06. That is also its band gap.", "The transition across r²SCAN's least direct gap, at Γ, is weak: its Kane energy 2|p|²/m is 0.43 eV, as a mean over polarisations (1.3 along a, 0.00 along b and 0.00 along c). The first transition at that point whose mean Kane energy is 1 eV or more lies 2.59 eV higher.", "Some polarisation reaches 1 per μm at 4.17 eV, and at 4.33 eV all of them do, a spread of 0.16 eV. By axis, it is first reached at 4.17 eV along a, 4.33 eV along b and 4.26 eV along c.", "Up to 11 eV, the mean ε₂, smoothed by 0.1 eV, has peaks of 0.56 at 5.3 eV, 0.96 at 6.7 eV and 4.3 at 10.0 eV."]}, "run_times": {"this_property": ["HSE06 single point with band energies (12 atoms, 48 k-points, bands at 1 k-point): 17 s on 16 vCPUs (Intel Xeon).", "r²SCAN single point with independent-particle optics (12 atoms, 81 k-points, 111 bands, k·p interpolation between the k-points): 38 s on 4 vCPUs (Intel Xeon).", "r²SCAN single point with independent-particle optics (12 atoms, 81 k-points, 1 k-point for the optics, 24 empty bands): 20 s on 4 vCPUs (Intel Xeon).", "Together these used 8.4 vCPU-minutes."]}}